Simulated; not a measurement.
{"series": "On β-ZrF₄(100), a reagent hands one NMe₂ to one Zr atom, and leaves with one of the surface's halogen atoms", "what_changes": "the reagent", "about": "These values are gathered from the members' own records, and the series may have further members that aren't given here. A pair of members is compared in the methods that have both. The methods disagree on it if two put it in opposite orders, each by more than any stated margin, and it's otherwise too close to tell if one is within that margin. Signs are counted likewise. A percentage is null where the mean size is within the margin. Agreement between methods doesn't show that they're right.", "quantities": [{"quantity": "the barrier from the lowest earlier minimum on the surface to the saddle, in eV", "methods_and_checks": ["A model of a step in thermal atomic layer etching. Materials and reagents are varied systematically, so this pair needn't be a known or workable etch. A star marks what is bound to the surface. Each gas is the one written molecule, though some would condense or form dimers, as those of Al and Ga do strongly. Plane-wave PAW DFT on slabs in the DFT code, with no zero-point terms. A learned potential proposed the structures, r²SCAN+rVV10 converged them, and any other method is a single point on those. This sort missed our check against the temperatures at which chlorosilanes begin to exchange Cl for F on fluoride powders, which tests only an order. Over 14 cases, the path's highest point over the free reagent in r²SCAN+rVV10 put 16 of 22 like pairs (73%) in the measured order, where the mark was 75% and chance gives 50%. No other reagent or sort of surface was tested. Si(CH₃)₄, which doesn't react, lay above SiCl₄ on 5 of the 5 fluorides that have both values, where the mark was 5 of 6. No single step's measured barrier was found. RPBE has no dispersion term, so can put a state that dispersion binds, as it does a large adsorbed molecule, far too high. The methods' agreement is therefore also counted without it. A search with twice the effort and another seed led DFT to a highest saddle or a product over 0.1 eV lower in 8 of 28 repeated cases (by up to 1.19 eV), and to another sort of outcome in 3. On bare oxides alone, it found a lower one in 4 of 7. "], "members": [{"member": "Ga(NMe₂)₃", "note": "F* + Ga(NMe₂)₃ → NMe₂* + GaF(NMe₂)₂. NMe₂ is dimethylamide. Ga goes to a bridging F of the same Zr atom. The Ga–F bond is already made at the path's start, and its forming may have a barrier. The path starts after a move of one of the surface's F, whose barrier is unknown. In r²SCAN+rVV10 this path's own products lie 1.8 eV above the saddle. Its own record lists a doubt.", "r²SCAN+rVV10": 0.77, "HSE06-D3(BJ)": 0.84, "rev-vdW-DF2": 0.75, "RPBE": 0.85}, {"member": "Si(CH₃)₃(NMe₂)", "note": "F* + Si(CH₃)₃(NMe₂) → NMe₂* + SiF(CH₃)₃. NMe₂ is dimethylamide. Si goes to a terminal F of the same Zr atom. Its own record lists a doubt.", "r²SCAN+rVV10": 1.45, "HSE06-D3(BJ)": 1.39, "rev-vdW-DF2": 1.36, "RPBE": 1.18, "ωB97M-V": 1.5}], "agreement": {"margin": 0.03, "all methods but RPBE": {"on_each_member's_sign": {"agree": 2, "disagree": 0}, "on_each_pair's_order": {"agree": 1, "disagree": 0}}, "all methods": {"on_each_member's_sign": {"agree": 2, "disagree": 0}, "on_each_pair's_order": {"agree": 1, "disagree": 0}}, "HSE06-D3(BJ) against r²SCAN+rVV10": {"on_each_member's_sign": {"agree": 2, "disagree": 0}, "on_each_pair's_order": {"agree": 1, "disagree": 0}, "mean_difference": 0.005, "mean_absolute_difference_as_percent_of_the_mean_size": 5.9, "mean_absolute_difference_in_changes_between_members_as_percent_of_their_mean_size": 19.1}, "rev-vdW-DF2 against r²SCAN+rVV10": {"on_each_member's_sign": {"agree": 2, "disagree": 0}, "on_each_pair's_order": {"agree": 1, "disagree": 0}, "mean_difference": -0.055, "mean_absolute_difference_as_percent_of_the_mean_size": 5.0, "mean_absolute_difference_in_changes_between_members_as_percent_of_their_mean_size": 10.3}, "RPBE against r²SCAN+rVV10": {"on_each_member's_sign": {"agree": 2, "disagree": 0}, "on_each_pair's_order": {"agree": 1, "disagree": 0}, "mean_difference": -0.095, "mean_absolute_difference_as_percent_of_the_mean_size": 15.8, "mean_absolute_difference_in_changes_between_members_as_percent_of_their_mean_size": 51.5}}}, {"quantity": "the largest rise on the whole way from the reactants to the products, any desorption included, in eV", "methods_and_checks": ["A model of a step in thermal atomic layer etching. Materials and reagents are varied systematically, so this pair needn't be a known or workable etch. A star marks what is bound to the surface. Each gas is the one written molecule, though some would condense or form dimers, as those of Al and Ga do strongly. Plane-wave PAW DFT on slabs in the DFT code, with no zero-point terms. A learned potential proposed the structures, r²SCAN+rVV10 converged them, and any other method is a single point on those. This sort missed our check against the temperatures at which chlorosilanes begin to exchange Cl for F on fluoride powders, which tests only an order. Over 14 cases, the path's highest point over the free reagent in r²SCAN+rVV10 put 16 of 22 like pairs (73%) in the measured order, where the mark was 75% and chance gives 50%. No other reagent or sort of surface was tested. Si(CH₃)₄, which doesn't react, lay above SiCl₄ on 5 of the 5 fluorides that have both values, where the mark was 5 of 6. No single step's measured barrier was found. RPBE has no dispersion term, so can put a state that dispersion binds, as it does a large adsorbed molecule, far too high. The methods' agreement is therefore also counted without it. A search with twice the effort and another seed led DFT to a highest saddle or a product over 0.1 eV lower in 8 of 28 repeated cases (by up to 1.19 eV), and to another sort of outcome in 3. On bare oxides alone, it found a lower one in 4 of 7. "], "members": [{"member": "Ga(NMe₂)₃", "note": "F* + Ga(NMe₂)₃ → NMe₂* + GaF(NMe₂)₂. NMe₂ is dimethylamide. Ga goes to a bridging F of the same Zr atom. The Ga–F bond is already made at the path's start, and its forming may have a barrier. The path starts after a move of one of the surface's F, whose barrier is unknown. In r²SCAN+rVV10 this path's own products lie 1.8 eV above the saddle. Its own record lists a doubt.", "r²SCAN+rVV10": 2.54, "HSE06-D3(BJ)": 2.22, "rev-vdW-DF2": 1.98, "RPBE": 0.95}, {"member": "Si(CH₃)₃(NMe₂)", "note": "F* + Si(CH₃)₃(NMe₂) → NMe₂* + SiF(CH₃)₃. NMe₂ is dimethylamide. Si goes to a terminal F of the same Zr atom. Its own record lists a doubt.", "r²SCAN+rVV10": 1.45, "HSE06-D3(BJ)": 1.39, "rev-vdW-DF2": 1.36, "RPBE": 1.49, "ωB97M-V": 1.5}], "agreement": {"margin": 0.03, "all methods but RPBE": {"on_each_member's_sign": {"agree": 2, "disagree": 0}, "on_each_pair's_order": {"agree": 1, "disagree": 0}}, "all methods": {"on_each_member's_sign": {"agree": 2, "disagree": 0}, "on_each_pair's_order": {"agree": 0, "disagree": 1}}, "HSE06-D3(BJ) against r²SCAN+rVV10": {"on_each_member's_sign": {"agree": 2, "disagree": 0}, "on_each_pair's_order": {"agree": 1, "disagree": 0}, "mean_difference": -0.19, "mean_absolute_difference_as_percent_of_the_mean_size": 9.5, "mean_absolute_difference_in_changes_between_members_as_percent_of_their_mean_size": 23.9}, "rev-vdW-DF2 against r²SCAN+rVV10": {"on_each_member's_sign": {"agree": 2, "disagree": 0}, "on_each_pair's_order": {"agree": 1, "disagree": 0}, "mean_difference": -0.325, "mean_absolute_difference_as_percent_of_the_mean_size": 16.3, "mean_absolute_difference_in_changes_between_members_as_percent_of_their_mean_size": 43.1}, "RPBE against r²SCAN+rVV10": {"on_each_member's_sign": {"agree": 2, "disagree": 0}, "on_each_pair's_order": {"agree": 0, "disagree": 1}, "mean_difference": -0.775, "mean_absolute_difference_as_percent_of_the_mean_size": 40.9, "mean_absolute_difference_in_changes_between_members_as_percent_of_their_mean_size": 149.5}}}, {"quantity": "the saddle's energy from the gas, in eV", "methods_and_checks": ["A model of a step in thermal atomic layer etching. Materials and reagents are varied systematically, so this pair needn't be a known or workable etch. A star marks what is bound to the surface. Each gas is the one written molecule, though some would condense or form dimers, as those of Al and Ga do strongly. Plane-wave PAW DFT on slabs in the DFT code, with no zero-point terms. A learned potential proposed the structures, r²SCAN+rVV10 converged them, and any other method is a single point on those. This sort missed our check against the temperatures at which chlorosilanes begin to exchange Cl for F on fluoride powders, which tests only an order. Over 14 cases, the path's highest point over the free reagent in r²SCAN+rVV10 put 16 of 22 like pairs (73%) in the measured order, where the mark was 75% and chance gives 50%. No other reagent or sort of surface was tested. Si(CH₃)₄, which doesn't react, lay above SiCl₄ on 5 of the 5 fluorides that have both values, where the mark was 5 of 6. No single step's measured barrier was found. RPBE has no dispersion term, so can put a state that dispersion binds, as it does a large adsorbed molecule, far too high. The methods' agreement is therefore also counted without it. A search with twice the effort and another seed led DFT to a highest saddle or a product over 0.1 eV lower in 8 of 28 repeated cases (by up to 1.19 eV), and to another sort of outcome in 3. On bare oxides alone, it found a lower one in 4 of 7. "], "members": [{"member": "Ga(NMe₂)₃", "note": "F* + Ga(NMe₂)₃ → NMe₂* + GaF(NMe₂)₂. NMe₂ is dimethylamide. Ga goes to a bridging F of the same Zr atom. The Ga–F bond is already made at the path's start, and its forming may have a barrier. The path starts after a move of one of the surface's F, whose barrier is unknown. In r²SCAN+rVV10 this path's own products lie 1.8 eV above the saddle. Its own record lists a doubt.", "r²SCAN+rVV10": -1.87, "HSE06-D3(BJ)": -1.5, "rev-vdW-DF2": -1.27, "RPBE": 0.95}, {"member": "Si(CH₃)₃(NMe₂)", "note": "F* + Si(CH₃)₃(NMe₂) → NMe₂* + SiF(CH₃)₃. NMe₂ is dimethylamide. Si goes to a terminal F of the same Zr atom. Its own record lists a doubt.", "r²SCAN+rVV10": -0.3, "HSE06-D3(BJ)": -0.17, "rev-vdW-DF2": -0.01, "RPBE": 1.49, "ωB97M-V": -0.26}], "agreement": {"margin": 0.03, "all methods but RPBE": {"on_each_member's_sign": {"agree": 1, "disagree": 0, "too_close_to_tell": 1}, "on_each_pair's_order": {"agree": 1, "disagree": 0}}, "all methods": {"on_each_member's_sign": {"agree": 0, "disagree": 2}, "on_each_pair's_order": {"agree": 1, "disagree": 0}}, "HSE06-D3(BJ) against r²SCAN+rVV10": {"on_each_member's_sign": {"agree": 2, "disagree": 0}, "on_each_pair's_order": {"agree": 1, "disagree": 0}, "mean_difference": 0.25, "mean_absolute_difference_as_percent_of_the_mean_size": 23.0, "mean_absolute_difference_in_changes_between_members_as_percent_of_their_mean_size": 15.3}, "rev-vdW-DF2 against r²SCAN+rVV10": {"on_each_member's_sign": {"agree": 1, "disagree": 0, "too_close_to_tell": 1}, "on_each_pair's_order": {"agree": 1, "disagree": 0}, "mean_difference": 0.445, "mean_absolute_difference_as_percent_of_the_mean_size": 41.0, "mean_absolute_difference_in_changes_between_members_as_percent_of_their_mean_size": 19.7}, "RPBE against r²SCAN+rVV10": {"on_each_member's_sign": {"agree": 0, "disagree": 2}, "on_each_pair's_order": {"agree": 1, "disagree": 0}, "mean_difference": 2.31, "mean_absolute_difference_as_percent_of_the_mean_size": 212.4, "mean_absolute_difference_in_changes_between_members_as_percent_of_their_mean_size": 65.6}}}, {"quantity": "the adsorption energy, in eV", "methods_and_checks": ["A model of a step in thermal atomic layer etching. Materials and reagents are varied systematically, so this pair needn't be a known or workable etch. A star marks what is bound to the surface. Each gas is the one written molecule, though some would condense or form dimers, as those of Al and Ga do strongly. Plane-wave PAW DFT on slabs in the DFT code, with no zero-point terms. A learned potential proposed the structures, r²SCAN+rVV10 converged them, and any other method is a single point on those. This sort missed our check against the temperatures at which chlorosilanes begin to exchange Cl for F on fluoride powders, which tests only an order. Over 14 cases, the path's highest point over the free reagent in r²SCAN+rVV10 put 16 of 22 like pairs (73%) in the measured order, where the mark was 75% and chance gives 50%. No other reagent or sort of surface was tested. Si(CH₃)₄, which doesn't react, lay above SiCl₄ on 5 of the 5 fluorides that have both values, where the mark was 5 of 6. No single step's measured barrier was found. RPBE has no dispersion term, so can put a state that dispersion binds, as it does a large adsorbed molecule, far too high. The methods' agreement is therefore also counted without it. A search with twice the effort and another seed led DFT to a highest saddle or a product over 0.1 eV lower in 8 of 28 repeated cases (by up to 1.19 eV), and to another sort of outcome in 3. On bare oxides alone, it found a lower one in 4 of 7. "], "members": [{"member": "Ga(NMe₂)₃", "note": "F* + Ga(NMe₂)₃ → NMe₂* + GaF(NMe₂)₂. NMe₂ is dimethylamide. The gas is bound as an adduct, by its Ga to the surface's F. Its own record lists a doubt.", "r²SCAN+rVV10": -2.65, "HSE06-D3(BJ)": -2.34, "rev-vdW-DF2": -2.02, "RPBE": 0.1}, {"member": "Si(CH₃)₃(NMe₂)", "note": "F* + Si(CH₃)₃(NMe₂) → NMe₂* + SiF(CH₃)₃. NMe₂ is dimethylamide. Its own record lists a doubt.", "r²SCAN+rVV10": -1.75, "HSE06-D3(BJ)": -1.56, "rev-vdW-DF2": -1.38, "RPBE": 0.31, "ωB97M-V": -1.76}], "agreement": {"margin": 0.03, "all methods but RPBE": {"on_each_member's_sign": {"agree": 2, "disagree": 0}, "on_each_pair's_order": {"agree": 1, "disagree": 0}}, "all methods": {"on_each_member's_sign": {"agree": 0, "disagree": 2}, "on_each_pair's_order": {"agree": 1, "disagree": 0}}, "HSE06-D3(BJ) against r²SCAN+rVV10": {"on_each_member's_sign": {"agree": 2, "disagree": 0}, "on_each_pair's_order": {"agree": 1, "disagree": 0}, "mean_difference": 0.25, "mean_absolute_difference_as_percent_of_the_mean_size": 11.4, "mean_absolute_difference_in_changes_between_members_as_percent_of_their_mean_size": 13.3}, "rev-vdW-DF2 against r²SCAN+rVV10": {"on_each_member's_sign": {"agree": 2, "disagree": 0}, "on_each_pair's_order": {"agree": 1, "disagree": 0}, "mean_difference": 0.5, "mean_absolute_difference_as_percent_of_the_mean_size": 22.7, "mean_absolute_difference_in_changes_between_members_as_percent_of_their_mean_size": 28.9}, "RPBE against r²SCAN+rVV10": {"on_each_member's_sign": {"agree": 0, "disagree": 2}, "on_each_pair's_order": {"agree": 1, "disagree": 0}, "mean_difference": 2.41, "mean_absolute_difference_as_percent_of_the_mean_size": 109.3, "mean_absolute_difference_in_changes_between_members_as_percent_of_their_mean_size": 76.7}}}, {"quantity": "the reaction energy, in eV", "methods_and_checks": ["A model of a step in thermal atomic layer etching. Materials and reagents are varied systematically, so this pair needn't be a known or workable etch. A star marks what is bound to the surface. Each gas is the one written molecule, though some would condense or form dimers, as those of Al and Ga do strongly. Plane-wave PAW DFT on slabs in the DFT code, with no zero-point terms. A learned potential proposed the structures, r²SCAN+rVV10 converged them, and any other method is a single point on those. This sort missed our check against the temperatures at which chlorosilanes begin to exchange Cl for F on fluoride powders, which tests only an order. Over 14 cases, the path's highest point over the free reagent in r²SCAN+rVV10 put 16 of 22 like pairs (73%) in the measured order, where the mark was 75% and chance gives 50%. No other reagent or sort of surface was tested. Si(CH₃)₄, which doesn't react, lay above SiCl₄ on 5 of the 5 fluorides that have both values, where the mark was 5 of 6. No single step's measured barrier was found. RPBE has no dispersion term, so can put a state that dispersion binds, as it does a large adsorbed molecule, far too high. The methods' agreement is therefore also counted without it. A search with twice the effort and another seed led DFT to a highest saddle or a product over 0.1 eV lower in 8 of 28 repeated cases (by up to 1.19 eV), and to another sort of outcome in 3. On bare oxides alone, it found a lower one in 4 of 7. "], "members": [{"member": "Ga(NMe₂)₃", "note": "F* + Ga(NMe₂)₃ → NMe₂* + GaF(NMe₂)₂. NMe₂ is dimethylamide. Its own record lists a doubt.", "r²SCAN+rVV10": -0.11, "HSE06-D3(BJ)": -0.12, "rev-vdW-DF2": -0.05, "RPBE": 0.22}, {"member": "Si(CH₃)₃(NMe₂)", "note": "F* + Si(CH₃)₃(NMe₂) → NMe₂* + SiF(CH₃)₃. NMe₂ is dimethylamide. The surface after is in the lowest form that was found with the ligand on that atom, and not the path's own. Its own record lists a doubt.", "r²SCAN+rVV10": -0.49, "rev-vdW-DF2": -0.38, "RPBE": -0.08, "HSE06-D3(BJ)": -0.46, "ωB97M-V": -0.39}], "agreement": {"margin": 0.03, "all methods but RPBE": {"on_each_member's_sign": {"agree": 2, "disagree": 0}, "on_each_pair's_order": {"agree": 1, "disagree": 0}}, "all methods": {"on_each_member's_sign": {"agree": 1, "disagree": 1}, "on_each_pair's_order": {"agree": 1, "disagree": 0}}, "HSE06-D3(BJ) against r²SCAN+rVV10": {"on_each_member's_sign": {"agree": 2, "disagree": 0}, "on_each_pair's_order": {"agree": 1, "disagree": 0}, "mean_difference": 0.01, "mean_absolute_difference_as_percent_of_the_mean_size": 6.7, "mean_absolute_difference_in_changes_between_members_as_percent_of_their_mean_size": 10.5}, "rev-vdW-DF2 against r²SCAN+rVV10": {"on_each_member's_sign": {"agree": 2, "disagree": 0}, "on_each_pair's_order": {"agree": 1, "disagree": 0}, "mean_difference": 0.085, "mean_absolute_difference_as_percent_of_the_mean_size": 28.3, "mean_absolute_difference_in_changes_between_members_as_percent_of_their_mean_size": 13.2}, "RPBE against r²SCAN+rVV10": {"on_each_member's_sign": {"agree": 1, "disagree": 1}, "on_each_pair's_order": {"agree": 1, "disagree": 0}, "mean_difference": 0.37, "mean_absolute_difference_as_percent_of_the_mean_size": 123.3, "mean_absolute_difference_in_changes_between_members_as_percent_of_their_mean_size": 21.1}}}]}